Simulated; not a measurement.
{"formula": "Cs2LaNp3O12", "space_group": "C2/m", "property": "relaxed structure and formation energy", "method": {"name": "r²SCAN+U (U = 1 eV on Np)", "program": "dft", "known_error": "On 18 oxides and halides of Np and Pu in our tests, each left out of the fit of its elements' energies, it missed measured formation enthalpies by 0.04 eV per atom on average, but, partly against estimated enthalpies, it put some halides 0.05 to 0.27 too low."}, "notes": ["A learned potential took the relaxation's first steps, and DFT finished it. No distortion of lower symmetry was looked for, except any that an order of spins or orbitals brings, so the crystal may be unstable against one.", "The values with spin–orbit coupling rest on a further run, with no atom moved and the spins started along c. All the others leave it out.", "The hull is built from a list of measured and predicted phases of these elements, in the same method. Most of those were relaxed by a learned potential and then loosely by DFT, which in a few left the potential's cell as it was.", "The energies of the metals with a U, and of O₂, F₂ and Cl₂, each have a shift that is fitted to measured formation enthalpies.", "A label such as Np1 counts that element's sites, in the structure's order.", "The formation energy is relative to bcc Cs, double hcp La, Np's fitted energy and O₂'s fitted energy.", "Our list of phases has no other structure of this formula, so none was compared.", "The moments on neptunium are the spins alone, without the orbital moment, which opposes the spin and is usually as large or larger. The real moments on neptunium, and their order, may be quite different, or they may vanish.", "Neptunium has no stable isotope, so this crystal is radioactive.", "The formation energy isn't corrected for spin–orbit coupling.", "In our tests on NpO₂ and PuO₂, the gap in r²SCAN+U was 0.9 to 1.4 eV too narrow (against the measured gaps in McCleskey et al., J. Appl. Phys. 113, 013515, 2013).", "With spin–orbit coupling a gap in r²SCAN+U is usually too narrow, so it needn't be nearer the real one than the gap without.", "r²SCAN+U can choose the wrong magnetic order, or give one to a crystal that really has none.", "With a U, an order of the f orbitals can distort a crystal far more than it really does."], "caution": "Some of these results are doubtful; see the notes after them.", "structure": {"cell": {"a": 13.222, "b": 8.04, "c": 7.763, "beta": 122.06}, "sites": [["Cs", "4i", 0.3864, 0, 0.6219], ["La", "2a", 0, 0, 0], ["Np", "2c", 0, 0, 0.5], ["Np", "4e", 0.25, 0.25, 0], ["O", "4i", 0.0875, 0, 0.3669], ["O", "4i", 0.301, 0, 0.0789], ["O", "8j", 0.1078, 0.183, 0.6954], ["O", "8j", 0.1396, 0.2265, 0.0873]], "relaxed_in": "r²SCAN+U (U = 1 eV on Np)", "before_relaxation": {"source": "a calculated one from the Alexandria database", "space_group": "R-3m", "cell": {"a": 8.082, "c": 19.117}, "sites": [["Cs", "6c", 0, 0, 0.3805], ["La", "3a", 0, 0, 0], ["Np", "9d", 0.5, 0, 0.5], ["O", "18h", 0.1255, 0.8745, 0.1765], ["O", "18h", 0.1476, 0.8524, 0.9341]]}}, "values": {"formation_energy_eV_per_atom": -2.873, "energy_above_hull_meV_per_atom": 22, "band_gap_eV": 1.58, "gap_is_direct": true, "least_direct_gap_eV": 1.58, "density_g_per_cm3": 6.21, "volume_Å3_per_atom": 19.43, "magnetic_order": "antiferromagnetic", "kind_of_order_is_decided_in_this_method": true, "net_moment_μB_per_formula_unit": 0.0, "band_gap_with_spin_orbit_eV": 1.18, "dimensions_of_bonding": 3, "is_polar": false, "nearest_neighbours_Å": {"Np–O": 1.92, "La–O": 2.42, "Cs–O": 3.3}, "neighbours": {"Cs": "9 O at 3.30 to 3.74 Å [6 more O at 4.03 to 4.10 Å]", "La": "6 O (4 at 2.42 and 2 at 2.44 Å) [LaO₆ octahedron, angles 82 to 98°]", "Np1": "6 O (2 at 1.92 and 4 at 2.05 Å) [NpO₆ octahedron]", "Np2": "6 O (2 at 1.92, 2 at 2.11 and 2 at 2.17 Å) [NpO₆ octahedron, uneven bonds]", "O1 and O4": "1 Np at 1.92 Å, 1 La at 2.42 to 2.44 Å and 1 Cs at 3.30 to 3.35 Å", "O2 and O3": "2 Np at 2.05 to 2.17 Å (145 to 148° apart) and 2 Cs at 3.51 to 3.74 Å"}, "shortest_distances_of_other_pairs_Å": {"La–Np": 3.87}, "lowest_mixture_of_other_formulas": [{"formula": "La2Np2O9", "space_group": "P-1", "share_of_atoms": 0.361, "formation_energy_eV_per_atom": -3.322, "structure_is_by_analogy": true}, {"formula": "CsNpO4", "space_group": "P2_1/c", "share_of_atoms": 0.333, "formation_energy_eV_per_atom": -2.544, "structure_is_by_analogy": true}, {"formula": "Cs2Np2O7", "space_group": "C2/m", "share_of_atoms": 0.306, "formation_energy_eV_per_atom": -2.774, "structure_is_by_analogy": true}], "energy_above_that_mixture_meV_per_atom": 22}, "notes_on_the_results": {"notes": ["The crystal's relaxation began in space group R-3m with 18 atoms in the primitive cell, and didn't keep that symmetry.", "Through its 6 O, La shares corners with 6 Np. Through its 6 O, each Np shares corners with 2 La and 4 Np (Np–O–Np 145 to 148°). That count leaves out Cs.", "Occupations of the f shells' natural orbitals, out of 1 for each spin, with U = 1 eV on Np: Np2, majority 1.00, 0.50, 0.32, 0.26, 0.15, 0.14, 0.11 and minority 0.41, 0.22, 0.20, 0.14, 0.13, 0.11, 0.00; Np1, 0.48, 0.35, 0.33, 0.22, 0.21 × 2, 0.00 in both spins. These 5f orbitals are found without spin–orbit coupling, which would mix them, so the real states are combinations of them.", "The electrons with a U may settle in several states, and this is the lowest that a search found in this cell. The orbitals with a U have less symmetry than the starting structure, and the atoms were free to follow.", "The band gap is direct, at a point near k = (0.07, 0.34, 0.1). The conduction bands are as low at the zone-boundary point k = (1, 0, −0.5), to within 0.01 eV. Here k is in the reciprocal axes of the conventional cell."]}, "run_times": {"relaxation_and_ground_state": ["The learned potential PET-OMat, first guess at the structure, which DFT may not use (18 atoms): 8 s on 4 vCPUs (AMD EPYC).", "r²SCAN+U single point, 15 runs (18 atoms): from 50 s (3×3×3 k-mesh, light settings) to 3.4 min (3×3×3 k-mesh, spin-polarised) on 4 vCPUs (Intel Xeon), summing to 24 min.", "r²SCAN+U single point, 12 runs (spin-polarised): from 12 s (18 atoms, 3×3×3 k-mesh, light settings) to 3.4 min (18 atoms, 5×5×5 k-mesh) on 16 vCPUs, summing to 14 min.", "r²SCAN+U search for the lowest filling of the orbitals, 3 runs (18 atoms, spin-polarised, light settings): from 44 s (8 k-points) to 10 min (2×2×2 k-mesh) on 4 vCPUs (Intel Xeon), summing to 16 min.", "r²SCAN+U relaxation, 2 runs (18 atoms, 3×3×3 k-mesh, spin-polarised): 65 s (9 steps) and 3.4 min (8 steps) on 16 vCPUs.", "r²SCAN+U single point with band energies, 4 runs (18 atoms, spin-polarised): from 31 s (24 k-points, bands at 17 k-points) to 2.1 min (5×5×5 k-mesh, bands at 125 k-points) on 16 vCPUs, summing to 4.7 min.", "r²SCAN+U+SOC single point with band energies, 2 runs (18 atoms, 24 k-points): 3.7 min (bands at 17 k-points) and 22 min (with a search for the band edges over many further k-points) on 16 vCPUs (Intel Xeon).", "Together these used 16 vCPU-hours."]}}